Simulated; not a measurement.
{"formula": "NaBiIn2Br6", "space_group": "P2_1/c", "property": "orbital make-up of the electronic states", "method": {"name": "r²SCAN+rVV10, with Löwdin's projections of the states", "program": "our DFT code", "known_error": "In our tests on 61 crystals, our DFT code and VASP agreed within 0.05 eV on a centre and 1 point on a share nine times in ten, but another choice of orbitals often changes a share by 10 to 60% of itself, and typically moves a centre by 0.1 eV, or by 0.3 for an early metal's d and 0.7 for a metal's p."}, "notes": ["Our DFT code projects the states on free atoms' orbitals, made orthogonal by Löwdin's method, and our own script averages over energy, so counts and shares are approximate.", "A shell's centre is the mean energy of the middle 80% of its filled states, over all its element's atoms, and its marks are the means around their 10% and 90% points. Its count includes its share of the bonds, so a formally empty shell has one too.", "Energies are from the valence-band top, and states are counted down to −17 eV. A shell may have gaps between its marks, so its centre is a mean and needn't be a level. Weight in a distant band can pull a mark far out, and the centre too.", "The shares of the highest filled and the lowest empty state are means over any states that are degenerate with them. Those within 0.3 eV can differ, since a flatter band nearby can outweigh that state.", "The rest of the states lies in shells that aren't named, such as most elements' outer s, or in no orbital, as between the atoms. Most metals' empty p shells aren't projected on, so their neighbours' counts and shares take in part of that weight.", "These states are calculated without spin–orbit coupling, which would split Bi 6p, Br 4p and In 5p.", "The remaining notes are on the crystal's structure and ground state.", "Without spin–orbit coupling, the gap in r²SCAN+rVV10 of a compound of Pb, Bi or Po can be far wider than the real one, as it is in PbTe and Bi₂Te₃.", "With spin–orbit coupling a gap in r²SCAN+rVV10 is usually too narrow, so it needn't be nearer the real one than the gap without."], "values": {"filled_shells": {"Bi 6s": {"electrons_per_atom": 2.0, "centre_eV": -10.16, "lower_mark_eV": -13.4, "upper_mark_eV": -3.5}, "Bi 6p": {"electrons_per_atom": 2.0, "centre_eV": null, "lower_mark_eV": null, "upper_mark_eV": -3.2}, "In 5s": {"electrons_per_atom": 2.0, "centre_eV": -2.18, "lower_mark_eV": -4.5, "upper_mark_eV": -0.1}, "In 5p": {"electrons_per_atom": 0.8, "centre_eV": null, "lower_mark_eV": null, "upper_mark_eV": -1.7}, "Br 4p": {"electrons_per_atom": 5.4, "centre_eV": -2.35, "lower_mark_eV": -4.1, "upper_mark_eV": -1.2}}, "shares_within_0.3_eV_of_the_valence_band_top_percent": {"Br 4p": 48, "In 5s": 48, "In 5p": 1, "Bi 6p": 1, "the rest": 1}, "shares_within_0.3_eV_of_the_conduction_band_bottom_percent": {"Bi 6p": 50, "Br 4p": 20, "In 5p": 14, "In 5s": 1, "the rest": 15}, "shares_of_the_highest_filled_state_percent": {"In 5s": 49, "Br 4p": 47, "In 5p": 1, "Bi 6p": 1, "the rest": 1}, "shares_of_the_lowest_empty_state_percent": {"Bi 6p": 47, "Br 4p": 17, "In 5p": 14, "the rest": 22}}, "structure": {"cell": {"a": 7.189, "b": 8.224, "c": 12.892, "beta": 122.35}, "sites": [["Na", "2a", 0, 0, 0], ["Bi", "2d", 0.5, 0, 0.5], ["In", "4e", 0.2054, 0.0974, 0.7488], ["Br", "4e", 0.1158, 0.1765, 0.4503], ["Br", "4e", 0.2835, 0.6908, 0.4452], ["Br", "4e", 0.3754, 0.0318, 0.2495]], "relaxed_in": "r²SCAN+rVV10", "starting_structure": "a calculated one from the Alexandria database"}, "ground_state": {"method": "r²SCAN+rVV10", "program": "our DFT code", "energy_above_hull_meV_per_atom": 64, "magnetic_order": "none"}, "notes_on_the_results": {"notes": ["Part of Bi 6p lies far down, among the s bands, which pull its lower mark down to −13.0 eV, and can pull its centre too, which comes out at −4.76 eV, so neither is given as a value.", "Part of In 5p lies far down, among the s bands, which pull its lower mark down to −14.8 eV, and can pull its centre too, which comes out at −4.52 eV, so neither is given as a value."]}, "run_times": {"this_property": ["Our DFT code, r²SCAN+rVV10 single point with density of states (20 atoms, 36 k-points, 280-point k-mesh for the density of states): 74 s on 16 vCPUs (Intel Xeon)."]}}